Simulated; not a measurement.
{"formula": "TiSnAs", "space_group": "P4/nmm", "property": "electric field gradients and quadrupole couplings", "method": {"name": "r²SCAN", "program": "dft", "known_error": "In our tests on 74 crystals, 83 quadrupole couplings of various elements lay typically 10% from the measured ones, and within 25% four times in five, though small ones can be far off."}, "notes": ["The gradients are for atoms at rest. Vzz is the tensor's principal value of largest size. A coupling is the size of eQVzz/h, for the isotope's tabulated quadrupole moment Q (Stone, IAEA, INDC(NDS)-0833, 2021).", "Spin–orbit coupling is left out, which can move the gradients at and beside Sn. In our tests it moved some heavy elements' by next to nothing, and Bi's in Bi₂Se₃ by over half.", "The remaining notes are on the crystal's structure and ground state.", "r²SCAN puts grey tin, the reference for Sn, about 0.1 eV per atom too far below white tin, the metal (against the real difference in Mehl et al., arXiv:2010.07168). So a metal's formation energy can be about 0.1 eV too high for each Sn atom, as our fit to measured intermetallics also finds, with a wide scatter. That changes its energy above the hull only where elemental Sn is a competing phase."], "caution": "Some of these results are doubtful; see the notes after them.", "values": {"sites": {"Ti": {"Vzz_1e21_V_per_m2": -0.84, "asymmetry": 0.0, "isotope": "49Ti", "quadrupole_coupling_size_MHz": 5.01, "highest_NQR_line_MHz": 1.07}, "Sn": {"Vzz_1e21_V_per_m2": -20.7, "asymmetry": 0.0}, "As": {"Vzz_1e21_V_per_m2": 6.88, "asymmetry": 0.0, "Vzz_axis": "along c (towards a neighbouring Ti)", "isotope": "75As", "quadrupole_coupling_size_MHz": 51.8, "highest_NQR_line_MHz": 25.9}}}, "structure": {"origin_choice": 2, "cell": {"a": 3.591, "c": 9.751}, "sites": [["Ti", "2c", 0.25, 0.25, 0.1141], ["Sn", "2c", 0.25, 0.25, 0.4112], ["As", "2c", 0.25, 0.25, 0.8471]], "relaxed_in": "r²SCAN", "starting_structure": "a calculated one from the Alexandria database"}, "ground_state": {"method": "r²SCAN", "program": "dft", "energy_above_hull_meV_per_atom": 142, "magnetic_order": "none"}, "notes_on_the_results": {"notes": ["By Löwdin's projections, As's p orbital along the axis of Vzz holds 1.25 electrons, and the two across it 1.31 each on average. These counts move charge from anions to cations, so they compare only between sites with like neighbours, and to about 0.03 electron. In our tests an imbalance of under 0.2 electron followed the gradient poorly.", "At Ti and Sn, a coarser mesh of k-points may change the gradient by up to a quarter, or by 0.04 × 10²¹ V/m² where it is small."]}, "run_times": {"this_property": ["r²SCAN single point with electric field gradients (6 atoms, 3,072 k-points): 10 s on 16 vCPUs (AMD EPYC).", "r²SCAN single point with electric field gradients (6 atoms, 1,568 k-points): 14 s on 4 vCPUs (AMD EPYC).", "r²SCAN single point (6 atoms, 726 k-points): 24 s on 4 vCPUs (Intel Xeon).", "Together these used 5.2 vCPU-minutes."]}}